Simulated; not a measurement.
{"formula": "YbS2", "space_group": "P-1", "property": "magnetic ground state among collinear orders", "method": {"name": "r²SCAN", "program": "dft", "known_error": "On compounds of Ce, Yb and the actinides in our tests, it told rightly whether a magnet has a net moment or is an antiferromagnet in 29 of 41, and gave moments to 30 of 43 that have no magnetic order."}, "notes": ["The moments are spins alone, and a site's is that within a sphere whose radius is about 0.4 of its atom's shortest bond.", "A label such as Yb4 counts that element's sites, in the structure's order.", "The values with spin–orbit coupling rest on a further run, with no atom moved and the spins started along c. All the others leave it out.", "r²SCAN binds trivalent Yb too weakly, by about 0.6 eV for each Yb atom beyond its usual error, and divalent YbCl₂ by 0.4, in our tests against measurement. It also puts Yb's filled 4f levels too high, which narrows the gap of a compound of divalent Yb or closes it.", "r²SCAN can give a metal moments that are too large, or that the real one lacks, and can choose the wrong order."], "caution": "Some of these results are doubtful; see the notes after them.", "structure": {"cell": {"a": 7.78, "b": 8.106, "c": 9.097, "alpha": 70.22, "beta": 85.54, "gamma": 70.67}, "sites": [["Yb", "2i", 0.0579, 0.4777, 0.2841], ["Yb", "2i", 0.0689, 0.9612, 0.7816], ["Yb", "2i", 0.4367, 0.777, 0.4744], ["Yb", "2i", 0.4408, 0.2869, 0.9663], ["S", "2i", 0.1081, 0.5633, 0.9551], ["S", "2i", 0.1247, 0.0893, 0.4384], ["S", "2i", 0.2439, 0.0136, 0.0098], ["S", "2i", 0.2451, 0.5133, 0.5105], ["S", "2i", 0.2511, 0.7404, 0.2432], ["S", "2i", 0.2608, 0.2302, 0.7431], ["S", "2i", 0.3627, 0.1684, 0.3161], ["S", "2i", 0.3885, 0.6735, 0.7995]], "relaxed_in": "r²SCAN", "starting_structure": "a calculated one from the Materials Project"}, "values": {"magnetic_order": "ferromagnetic", "kind_of_order_is_decided_in_this_method": true, "net_moment_μB_per_formula_unit": 0.48, "magnetisation_T": 0.088, "site_moments_μB": {"Yb4": 0.45, "Yb3": 0.45, "Yb1": 0.44, "Yb2": 0.44}, "spin_polarisation_at_fermi_level_percent": -96, "with_spin_orbit": {"sizes_of_spin_moments_μB": {"Yb": 0.31}, "net_spin_moment_μB_per_formula_unit": 0.31}, "without_it_on_the_same_k_points": {"sizes_of_spin_moments_μB": {"Yb": 0.41}, "net_spin_moment_μB_per_formula_unit": 0.42}, "list_of_orders": [{"order": "parallel spins", "energy_meV_per_magnetic_atom": 0}, {"order": "spins opposed in 1/3 of the Yb–Yb pairs at 4.18 Å, all at 4.95 Å and none at 7.05 Å", "energy_meV_per_magnetic_atom": 4.2}, {"order": "spins opposed in 1/3 of the Yb–Yb pairs at 4.18 Å, all at 4.95 Å and all at 7.05 Å", "energy_meV_per_magnetic_atom": 4.3}, {"order": "spins opposed in 5/6 of the Yb–Yb pairs at 4.18 Å, half at 4.95 Å and half at 7.05 Å", "energy_meV_per_magnetic_atom": 4.7}]}, "ground_state": {"method": "r²SCAN", "program": "dft", "energy_above_hull_meV_per_atom": 92}, "notes_on_the_results": {"notes": ["By their coarse meshes of k-points, the list's energies can be several meV off.", "The polarisation is averaged over about 0.1 eV, and is negative since it favours the minority spin.", "The crystal's relaxation began in space group C2/c with 6 atoms in the primitive cell, and didn't keep that symmetry.", "Another structure of this formula, one built by analogy with a form of LaS₂, in space group Pnma, lies 39 meV per atom below the crystal.", "This is the lowest state found from nine collinear starts. The list's distances and energies, per Yb, are from rougher runs with fewer k-points, on the structure to which parallel spins first relaxed. With the two compared states relaxed and with the full k-points, the best other state (spins opposed in 1/3 of the pairs at 4.18 Å, half at 4.95 Å and half at 7.05 Å) lies 4.7 meV per Yb higher. The best other state turns over less often than the simplest orders do, as with two layers up and two down. Against parallel spins, one of the simplest lies at +21 meV per Yb with the full k-points, and any that had only a rougher run may lie lower. The list leaves out further states, from +5.8 up.", "Parallel spins gain 17.4 meV per Yb by a distortion that changes the crystal's symmetry, to which an opposed order led, and the comparison allows for that. Much of that gain may come from another filling of the f orbitals, and not from the atoms' moves.", "With an open 4f shell on Yb, the crystal may really have a gap: in our tests r²SCAN left none in NaYbS₂, to which HSE06 gave 2.2 eV."]}}